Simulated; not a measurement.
{"formula": "Cu2MgSiSeS3", "space_group": "Cm", "property": "point defect", "of": {"defect": "Zn on Cu's site"}, "method": {"name": "r²SCAN supercell at one k-point, searched from several starting structures in PBEsol, corrected for its size, and set against HSE06's band edges", "program": "VASP 6.6.1, with our DFT code for the band edges and the permittivity, and pydefect 0.10.1 for the correction"}, "notes": ["Charges from +1 to −1 were calculated, in a supercell of 48 atoms whose images lie 10.1 Å apart. There, at one mean-value k-point, away from Γ, VASP relaxed nine defect structures with PBEsol, and then, with r²SCAN, the best at each charge that the defect held. A relaxation stops, often at its first step in the second functional, once it is predicted to gain under 4 meV more in the first or 8 meV in the second, and that gain is counted. One that runs out of steps may have up to 50 meV left. The size correction (after Kumagai and Oba) uses a static permittivity of 8.4 to 8.6 by axis.", "The remaining notes are on the crystal's structure and ground state.", "r²SCAN puts Cu's and Ag's filled d levels too high, so such a compound's gap is typically 0.6 to 1.1 eV too narrow, and can close."], "caution": "Some of these results are doubtful; see the notes after them.", "values": {"host_band_gap_eV": 2.69, "stable_charges": null, "transition_levels": [{"charges": "+1/0", "above_valence_band_eV": null, "below_conduction_band_eV": null}, {"charges": "0/-1", "above_valence_band_eV": null, "below_conduction_band_eV": null}], "formation_energy_with_fermi_level_at_valence_band_top_eV": {"+1": -0.22, "0": null, "-1": 4.75}, "formation_energy_with_fermi_level_in_mid_gap_eV": 1.12, "growth_for_these_energies": {"favours_the_defect": "most", "chemical_potentials_from_elements_at_0_K_eV": {"Zn": -1.18, "Cu": 0.0}, "in_equilibrium_with": ["the phases into which the crystal would decompose, in its place", "solid Cu₃SiS₄ from Alexandria", "solid Cu₃SiSe₄ from OQMD", "solid ZnSe from the Materials Project", "solid Cu₅Si₂S₇ (structure by analogy)"]}, "unpaired_electrons": {"+1": 0, "0": 1, "-1": 0}}, "structure": {"cell": {"a": 7.73, "b": 7.718, "c": 6.441, "beta": 126.28}, "sites": [["Cu", "4b", 0, 0.236, 0], ["Mg", "2a", 0.4921, 0, 0.4727], ["Si", "2a", 0.9837, 0, 0.4826], ["Se", "2a", 0.3494, 0, 0.746], ["S", "2a", 0.8867, 0, 0.7336], ["S", "4b", 0.3639, 0.2769, 0.234]], "relaxed_in": "r²SCAN", "starting_structure": "a calculated one from the Open Quantum Materials Database"}, "ground_state": {"method": "r²SCAN", "program": "our DFT code", "energy_above_hull_meV_per_atom": 15, "magnetic_order": "none"}, "notes_on_the_results": {"notes": ["Aligned by the mean electrostatic potential, HSE06's valence-band top lies 0.72 eV below r²SCAN's, and its conduction-band bottom 0.07 eV above r²SCAN's, whose gap is 1.89 eV with the supercell's settings. Unless it is said below, a deep level stays put while those edges move, so its depth changes by that edge's shift.", "At a charge of +1, it has 3 S at 2.35 Å and 1 Se at 2.46 Å, where Cu had 3 S at 2.29 Å and 1 Se at 2.44 Å. At a charge of −1, it has 3 S at 2.23 to 2.36 Å and 1 Se at 2.42 Å, where Cu had 3 S at 2.29 Å and 1 Se at 2.44 Å. At a charge of 0 the defect has the localised electron. 27% of its orbital is on one Si, with 40% in all on three S and 6% on one Cu nearby. The Si's 3 bonds to S, of 2.14 to 2.19 Å, lengthen by between 0.08 and 0.18 Å, and its bond to Se, of 2.27 Å, lengthens by 0.09 Å. The Si moves 0.25 Å relative to those neighbours.", "These energies put the crystal 15 meV per atom above its competing phases of other formulas, which is within the functional's error, so it is taken as level with them, which narrows the chemical potentials' range or fixes them.", "The following capture's numbers are only for information, and aren't settled, since the energy of one of its two charges isn't. At a charge of 0 the defect can capture a hole from the valence-band top, which frees 2.42 eV. The atoms then move, by 4.4 amu^½ Å in mass-weighted distance, and give 0.83 eV to phonons, so the emission peaks at 1.59 eV. Of that relaxation, 0.04 eV is the correction for the cell's size, mostly for the ions' polarisation beyond it. The motion and its forces are only those within the cell. By the forces that set off that motion, the phonons' mean energy is 31 meV, and so the Huang–Rhys factor is 26. That makes the band 0.38 eV wide at half its height in the cold, and 0.52 eV at 300 K. The two states' parabolas cross 0.76 eV up, which is the classical barrier to capture without light. Any error in HSE06's gap passes into these energies.", "At a charge of 0 the electron is loosely trapped. In our tests such ones came out up to 1.1 eV deeper than in HSE06, so that charge's energy and levels aren't settled.", "These numbers aren't settled, and are only for information. The charges that came out stable are +1, 0 and −1. With the Fermi level at the valence-band top, the formation energy came out at 2.20 eV at a charge of 0. A localised carrier's energy is from an orbital of the distorted cell without it, and moves with its band edge from r²SCAN to HSE06. Counted from the valence-band top, the runs put the level (+1/0) at 2.42 eV and the level (0/−1) at 2.55 eV.", "With the Fermi level less than 0.22 eV above the valence-band top its energy is below zero, so it would form until it had pushed the Fermi level back.", "Only the nearest neighbours are listed, so longer bonds may be left out. HSE06 often makes so wide a gap too narrow, by a few tenths of an eV or, in the widest, by over 2 eV, so levels may lie further from one edge or both than is given, and one just inside the true gap may be missed. The edges' error also passes into the formation energies of charged states, and of those with a shallow or localised carrier."], "on_the_method": {"known_error": "Twenty donors' levels were 0.15 eV from measured ones on average, but the seven deeper than 0.1 eV were 0.4 off and the worst 1.4; formation energies were 0.5 eV off for Schottky and Frenkel pairs, nearly all in halides, and a like calculation of neutral oxygen vacancies was 0.8 eV off."}}, "run_times": {"this_property": ["Our DFT code, r²SCAN single point (8 atoms, 60 k-points): 10 s on 4 vCPUs (AMD EPYC).", "Our DFT code, HSE06 single point with band energies (8 atoms, 60 k-points, bands at 3 k-points): 53 s on 16 vCPUs (AMD EPYC).", "Our DFT code, r²SCAN single point with band energies (8 atoms, 128 k-points, bands at 4 k-points): 16 s on 4 vCPUs (AMD EPYC).", "Our DFT code, r²SCAN DFPT Γ-point phonons, permittivity and Born charges with their ground state (8 atoms, 100 k-points, further k-points of its own for the field's response): 38 s on 16 vCPUs (AMD EPYC).", "pydefect, finite-size charge corrections, 16 runs: 2 to 3 s each on 4 vCPUs (AMD EPYC), summing to 38 s.", "Its runs, timed or not, include those on the perfect crystal, and any on an element, but not those behind its hull of competing phases."]}}